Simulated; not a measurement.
{"formula": "LiCaPO4", "space_group": "P31c", "property": "effective masses", "method": {"name": "r²SCAN without spin–orbit coupling or phonons, as the bare bands' conductivity masses, averaged over each edge's carriers at 300 K", "program": "The DFT code and BoltzTraP2 26.3.1", "known_error": "We have no test on bands as narrow as its holes', whose masses depend strongly on the functional, and whose real carriers often hop as small polarons, while in our tests the electrons' masses of 12 semiconductors were 8% off HSE06's."}, "notes": ["A carrier's mass is the harmonic mean over directions.", "The distance to the next band is the least at one k-point, among the states within 0.1 eV of the edge.", "Values are capped at 50 mₑ. A heavier mass is only rough, and the interpolation's noise can make it far too light.", "The remaining notes are on the crystal's structure and ground state.", "The gap in r²SCAN is typically 20 to 30% too narrow, by our tests."], "values": {"electron_mass_mₑ": 0.61, "electron_masses_by_direction_mₑ": {"in the ab plane": 0.63, "along c": 0.58}, "electron_density_of_states_mass_mₑ": 0.6, "effective_density_of_conduction_states_at_300_K_per_cm3": 1.2e+19, "conduction_bottom_at": "Γ", "distance_to_the_next_conduction_band_eV": 0.77, "hole_mass_mₑ": 4.3, "hole_masses_by_direction_mₑ": {"in the ab plane": 2.9, "along c": "over 50"}, "hole_density_of_states_mass_mₑ": 6.3, "effective_density_of_valence_states_at_300_K_per_cm3": 4e+20, "valence_top_at": "Γ", "distance_to_the_next_valence_band_eV": 0.0}, "structure": {"cell": {"a": 7.493, "c": 9.98}, "sites": [["Li", "6c", 0.0415, 0.234, 0], ["Ca", "6c", 0.0157, 0.533, 0.2226], ["P", "2a", 0, 0, 0.245], ["P", "2b", "1/3", "2/3", 0.5002], ["P", "2b", "1/3", "2/3", 0.9287], ["O", "2a", 0, 0, 0.3998], ["O", "2b", "1/3", "2/3", 0.0829], ["O", "2b", "1/3", "2/3", 0.3452], ["O", "6c", 0.1036, 0.8786, 0.1917], ["O", "6c", 0.1646, 0.4589, 0.5543], ["O", "6c", 0.2144, 0.4464, 0.8718]], "relaxed_in": "r²SCAN", "starting_structure": "a measured one from the Crystallography Open Database"}, "ground_state": {"method": "r²SCAN", "program": "dft", "energy_above_hull_meV_per_atom": 4, "magnetic_order": "none"}, "notes_on_the_results": {"notes": ["Holes, whose edge lies at Γ: 2.86 mₑ in the ab plane and 290 along c, with a harmonic mean of 4.27. Their density-of-states mass, with all bands and valleys, is 6.32 mₑ. At the edge's own wavevector, the next band lies 0.02 eV lower. Among the states within 0.1 eV of the edge, that vertical distance falls to zero."]}, "run_times": {"this_property": ["r²SCAN single point with band energies, 5 runs (42 atoms, 3×3×3 k-mesh): from 20 s (bands at 24 k-points) to 2.0 min (bands at 320 k-points) on 16 vCPUs (AMD EPYC), summing to 5.4 min.", "BoltzTraP2, band interpolation and Boltzmann transport (42 atoms, 7 bands, 115 irreducible k-points): 3 s on 4 vCPUs (Intel Xeon).", "Together these used 86 vCPU-minutes."]}}